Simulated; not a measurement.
{"title": "A matched pair for the selective deposition of Mo: Mo(NMe₂)₄, with no inhibitor, on Mo(110) and on HfO₂", "precursor": "Mo(NMe₂)₄ [tetrakis(dimethylamido)molybdenum]", "co-reactant": "H₂ [hydrogen]", "series": ["Selective deposition: each precursor, with no inhibitor, on two surfaces. The first is bare Mo(110), and the second is amorphous HfO₂ with 6.7 OH per nm²", "Selective deposition: Mo(NMe₂)₄ [tetrakis(dimethylamido)molybdenum], with no inhibitor, on two surfaces. The first is bare Mo(110), and the second is each member in turn"], "method": "Plane-wave PAW DFT, on periodic slabs. Learned potentials quenched any glass and proposed the poses and paths, and r²SCAN+rVV10 refined the lowest, so it gives the structures, bond lengths and charges. The other functionals' energies are single points on those structures, with hybrids only where the slab has a gap. A lower pose or path may exist, and only a few sorts of first reaction were searched.", "known_errors": "Such calculations failed our test of whether they predict a measured selectivity. A kinetic rule, which we fixed beforehand, turned their energies into a call of growth on one surface, on the other, or with no selectivity. It was right for 22 of 50 published cases (44%), where always saying “no selectivity” is right for 25. Of the 25 selective cases it got 6 and had 3 backwards, and it called 9 of the other 25 selective. Where all the functionals agreed it was right for 19 of 38. On 24 further cases it got 11, as does that same guess. This tests the slabs, the energies and that rule together, and says nothing of any one energy's accuracy. The simpler comparisons of rates that are given here weren't tested themselves, and neither they nor the methods' agreement should be read as a forecast of whether or where a film grows. Each surface is one small, ideal patch, which is taken to stay as it is. A rate is that of the most reactive site that was found, however scarce, so a face with few such sites can seem as reactive as one with many. Steps, grain boundaries, dirt, later reactions, the precursor's decomposition in the gas and the growth of nuclei are left out, so a ratio of first steps' rates isn't a film's selectivity. This method's transition states missed our check against measurements: r²SCAN+rVV10 put 18 of 19, mostly of small molecules on silicon and metals, lower against the gas than experiments do, and was off by 0.38 eV on average (76% of their mean size, or 3.7 decades in a rate at 250 °C), and rev-vdW-DF2 by 0.30 eV (59%). A second check judged r²SCAN+rVV10's mean errors by pass marks that we fixed beforehand. Its measurements are mostly of small molecules, and its desorptions mostly of weakly bound ones, near 200 K. The 55 free-energy barriers to desorption from metals were 22% off, mostly too high, which passes, but is no better than guessing one value for all (rev-vdW-DF2 was 30% off, mostly too low, and misses). Without Au and Ag r²SCAN+rVV10's error is 32%, which would miss. The 31 on bare oxides and graphite were 18% off, which passes (rev-vdW-DF2 was 29% off, and misses). The 20 prefactors of desorption were 1.5 decades off, mostly too high, which only just passes, but is no better than guessing one value for all. The 16 free-energy barriers to a first reaction on metals were 26% off, mostly too low, which misses (rev-vdW-DF2 was 26% off, mostly too low, and misses). The 14 free-energy barriers to a layer's decomposition on metals were 51% off, mostly too high, which misses, and is no better than guessing one value for all (rev-vdW-DF2 was 50% off, and misses). The worst was four times too high, in a perfect layer that left its fragments no free site, and 3 more layers gave no value. The 10 chances that a precursor reacts at a collision were 4.2 decades off, too high in 8, which misses, and is no better than guessing one value for all (rev-vdW-DF2 was 4.0 decades off, too high in 8, and misses). About half of those references are our estimates from the dose that saturates a face, whereas the calculation is for its best site. The 12 chances that H₂ or CH₄ reacts at a collision with a metal were 1.6 decades off, too high in 12, which passes (rev-vdW-DF2 was 1.0 decades off, too high in 10, and passes). The 43 full layers' densities were 27% off, which misses. On metals the outcome was right for 42 of 43 molecules that react on heating, and 18 of 27 that leave whole, which misses. Another 5 of its slowest cases hadn't ended. No rate was checked for a precursor of Mo, Ru or Hf, on a native oxide, or for any precursor on a layer.", "definitions": "Energies are electronic ones, in eV, with no zero-point term. A binding energy, a top and a reaction energy count from the surface and the molecule apart, and are negative where they lie lower. A reaction's top is its highest saddle, or what stands in for one, and its products may lie higher still. Its barrier is that top above the whole molecule's bound state, as it's given. No barrier was searched between that state and the gas or a path's start, so the desorption barrier is taken as the binding's size. A reaction's values are those of the site where its path was followed, and its product may lie lower at another. A table of the fastest reaction's rates takes each method's own fastest at each temperature. A star marks what is bound to the surface, and ·H a molecule or ligand that has taken up a hydrogen.", "rates": {"about": "Rates are by transition-state theory, from each named method's energies on r²SCAN+rVV10's structures, with a value for each temperature. The spread is the range of the methods' logarithms. rev-vdW-DF2 and optB88-vdW are close kin, so their agreement shows little. Gases are ideal, with their translation, rigid rotation, symmetry number and spin. Calculated vibrations are r²SCAN+rVV10's harmonic ones, of the whole molecule and of the surface's light atoms that it engages. A small imaginary one counts as real, and any under 50 cm⁻¹ is raised to that. Estimated vibrations come from a rule of ours, which turns a gas's rigid motions into soft vibrations and is fitted to calculated ones, so their prefactors are only typical ones. On 919 calculated states, most of them outside that fit, it misses the free energy's thermal part by 12% on average (about 13-fold in a rate at 280 °C), and by far more with bulky ligands, so it's shifted to match a like calculated state where there is one. Every site is taken to cover 0.2 nm², to match the calculated one, to ignore its neighbours and to trap each molecule that strikes it while it's empty. Desorption follows from that by detailed balance. “At once” marks a constant over kT/h, about 10¹³ s⁻¹, where this theory fails and no spread is given. A reaction's rate is how fast an unreacted site is converted for good, if that were its only reaction. A product can fall back until its by-product leaves, or until a further step uses it up, which is assumed to take a second. Only the time that a site spends unreacted is counted, so a rate can exceed that step's. An H atom that splits off an arriving molecule on a metal is assumed not to return. The rate includes the wait for a molecule, so it can't exceed the collisions, and methods that all reach that limit may still differ on the barrier. Tunnelling, other conformers and a weakly bound molecule's free gliding are left out, so the spread isn't the whole error. These are single steps on an ideal face, and not rates of growth.", "celsius": [150, 250, 350], "pressures_Pa": {"precursor": 10, "co-reactant": 100}}, "surfaces": {"Mo(110)": {"is": "bare Mo(110)", "work_function_eV": {"r²SCAN+rVV10": 4.74}}, "HfO₂": {"is": "amorphous HfO₂ with 6.7 OH per nm²", "note": "This is one patch of 1.2 nm² of one glass, whose sites differ from each other and from other patches'.", "slab's_band_edges_from_the_vacuum_eV": {"r²SCAN+rVV10": {"highest_filled": -5.69, "lowest_empty": -1.4}, "HSE06-D3(BJ)": {"highest_filled": -6.39, "lowest_empty": -1.07}}}}, "precursor_on_the_clean_surfaces": {"Mo(110)": {"cell": "1.12 nm², 64 atoms before the gas, 3×3 k-points and 510 eV", "doubts": ["Some of these results are doubtful; see the notes after them."], "whole_molecule": {"held_by": "4 bonds between its Mo and the face's Mo and 3 bonds between its N and the face's Mo", "shortest_distances_Å": {"its Mo to the face's Mo": 2.58, "its N to the face's Mo": 2.17}, "its_most_stretched_bond": "Mo–N, by 21%", "bader_charge_of_the_bound_molecule_e": -1.09, "binding_energy_eV": {"r²SCAN+rVV10": -4.32, "rev-vdW-DF2": -3.89, "optB88-vdW": -3.87, "spread": "0.45 eV (10%)"}, "vibrations": "calculated", "desorption": {"log10_prefactor_per_second_at_250_C": 22.2, "log10_rate_constant_per_second": {"r²SCAN+rVV10": [-28.9, -19.1, -12.5], "rev-vdW-DF2": [-23.8, -15.0, -9.1], "optB88-vdW": [-23.6, -14.8, -8.9], "spread": [5.3, 4.3, 3.6]}}}, "fastest_reaction_by_r²SCAN+rVV10_at_250_C": {"equation": "Mo(NMe₂)₄ → C₈H₂₃MoN₄* + H*, by C–H scission", "doubts": ["Some of these results are doubtful; see the notes after them."], "sort": "scission of one of its C–H bonds", "lengths_at_its_top_Å": {"C–H, parting": 1.52}, "bader_charge_of_the_gas's_atoms_at_its_end_e": -1.89, "barrier_eV": {"r²SCAN+rVV10": 0.38, "rev-vdW-DF2": 0.35, "optB88-vdW": 0.45, "spread": "0.10 eV (26%)"}, "reaction_energy_eV": {"r²SCAN+rVV10": -5.67, "rev-vdW-DF2": -5.12, "optB88-vdW": -4.99, "spread": "0.68 eV (12%)"}, "vibrations": "calculated and estimated", "log10_prefactor_per_second_at_250_C": 13.0, "notes_on_the_results": {"doubts": ["Its reaction energy is that of a lower form of the product, to which no way was calculated."]}}, "log10_rate_of_the_fastest_reaction_per_site_per_second": {"r²SCAN+rVV10": [4.2, 4.1, 4.1], "rev-vdW-DF2": [4.2, 4.1, 4.1], "optB88-vdW": [4.2, 4.1, 4.1], "spread": [0.0, 0.0, 0.0]}, "other_reactions": [{"equation": "Mo(NMe₂)₄ → Mo(NMe₂)₃* + NMe₂*", "doubts": ["Some of these results are doubtful; see the notes after them."], "r²SCAN+rVV10": {"reaction_energy_eV": -5.16}, "notes_on_the_results": {"doubts": ["One of its bonds parts where no saddle was located, so its saddle is that of another stage."]}}], "notes_on_the_results": {"doubts": ["The bound molecule has a bond far longer than in the gas (Mo–N, by 21%), so it's only loosely called whole."]}}, "HfO₂": {"cell": "1.19 nm², 105 atoms before the gas, 1×1 k-points and 540 eV", "doubts": ["Some of these results are doubtful; see the notes after them."], "whole_molecule": {"held_by": "1 bond between its N and the face's Hf, 2 bonds between its Mo and the face's O and 1 hydrogen bond between its N and the face's H", "shortest_distances_Å": {"its N to the face's Hf": 2.36, "its Mo to the face's O": 2.24, "its N to the face's H": 1.73}, "its_most_stretched_bond": "Mo–N, by 14%", "bader_charge_of_the_bound_molecule_e": 0.05, "binding_energy_eV": {"r²SCAN+rVV10": -1.51, "rev-vdW-DF2": -0.99, "optB88-vdW": -1.37, "HSE06-D3(BJ)": -1.39, "ωB97M-V": -1.67, "spread": "0.68 eV (45%)"}, "vibrations": "calculated", "desorption": {"log10_prefactor_per_second_at_250_C": 23.4, "log10_rate_constant_per_second": {"r²SCAN+rVV10": [6.9, 10.1, 12.2], "rev-vdW-DF2": ["at once", "at once", "at once"], "optB88-vdW": [8.5, 11.4, "at once"], "HSE06-D3(BJ)": [8.4, 11.2, "at once"], "ωB97M-V": [5.0, 8.5, 10.9]}}}, "fastest_reaction_by_r²SCAN+rVV10_at_250_C": {"equation": "O–H* + Mo(NMe₂)₄ → O–Mo(NMe₂)₃* + HNMe₂", "doubts": ["Some of these results are doubtful; see the notes after them."], "sort": "exchange of its NMe₂ with the face's O–H", "lengths_at_its_top_Å": {"O–H, parting": 1.18, "H–N, forming": 1.32, "Mo–O, forming": 2.28}, "barrier_eV": {"r²SCAN+rVV10": 0.15, "rev-vdW-DF2": 0.15, "optB88-vdW": 0.17, "HSE06-D3(BJ)": 0.18, "ωB97M-V": 0.27, "spread": "0.12 eV (80%)"}, "reaction_energy_with_the_by_product_in_the_gas_eV": {"r²SCAN+rVV10": -1.41, "rev-vdW-DF2": -0.79, "optB88-vdW": -1.08, "HSE06-D3(BJ)": -1.42, "ωB97M-V": -1.35, "spread": "0.63 eV (45%)"}, "desorption_barrier_of_the_by_product_eV": {"r²SCAN+rVV10": 0.9, "rev-vdW-DF2": 0.76, "optB88-vdW": 0.91, "HSE06-D3(BJ)": 0.72, "ωB97M-V": 0.96, "spread": "0.24 eV (27%)"}, "vibrations": "calculated", "log10_prefactor_per_second_at_250_C": 13.2, "notes_on_the_results": {"doubts": ["The total spin changes on its way, and that crossing wasn't calculated."]}}, "log10_rate_of_the_fastest_reaction_per_site_per_second": {"r²SCAN+rVV10": [4.2, 4.1, 3.9], "rev-vdW-DF2": [3.2, 1.4, 0.2], "optB88-vdW": [4.2, 4.1, 3.1], "HSE06-D3(BJ)": [4.2, 4.1, 3.1], "ωB97M-V": [4.2, 4.1, 4.0], "spread": [1.0, 2.7, 3.8]}, "other_reactions": [{"equation": "Mo(NMe₂)₄ → MoC₈H₂₄N₄(H)*, with what it took from the face in brackets", "no_result": "DFT followed it, but its top, its product or its rate was unsound, so its values are left out. As calculated it wasn't clearly faster than those that are given, though it might be."}, {"equation": "Mo(NMe₂)₄ → Mo(NMe₂)₃* + NMe₂*", "doubts": ["Some of these results are doubtful; see the notes after them."], "r²SCAN+rVV10": {"reaction_energy_eV": -0.34}, "notes_on_the_results": {"doubts": ["At 250 °C its product mostly falls back.", "Another proposed path, which might be lower, came to nothing in DFT.", "The total spin changes on its way, and that crossing wasn't calculated.", "On its path the molecule comes near its periodic image, so the values include that contact.", "Its reaction energy is that of a lower form of the product, to which no way was calculated."]}}], "notes_on_the_results": {"doubts": ["D3's coefficients for Mo switch near these structures, by a step of about 0.11 eV for each such atom, so HSE06-D3(BJ)'s values are less sure.", "The single point of the bound molecule has a force of 0.37 eV/Å, where the run that made its structure had 0.02."]}}}, "co_reactant_on_the_clean_surface": {"Mo(110)": {"cell": "1.12 nm², 64 atoms before the gas, 3×3 k-points and 510 eV", "whole_molecule": {"held_by": "2 bonds between its H and the face's Mo", "shortest_distances_Å": {"its H to the face's Mo": 1.88}, "its_most_stretched_bond": "H–H, by 17%", "bader_charge_of_the_bound_molecule_e": -0.17, "binding_energy_eV": {"r²SCAN+rVV10": -0.5, "rev-vdW-DF2": -0.4, "optB88-vdW": -0.35, "spread": "0.15 eV (30%)"}, "vibrations": "calculated", "desorption": {"log10_prefactor_per_second_at_250_C": 14.5, "log10_rate_constant_per_second": {"r²SCAN+rVV10": [9.2, 10.2, 10.9], "rev-vdW-DF2": [10.3, 11.1, 11.7], "optB88-vdW": [10.9, 11.6, 12.1], "spread": [1.7, 1.4, 1.2]}}}, "fastest_reaction_by_r²SCAN+rVV10_at_250_C": {"equation": "H₂ → H* + H*", "sort": "scission of its H–H bond", "lengths_at_its_top_Å": {"H–H, parting": 1.06}, "bader_charge_of_the_gas's_atoms_at_its_end_e": -0.98, "barrier_eV": {"r²SCAN+rVV10": 0.05, "rev-vdW-DF2": 0.07, "optB88-vdW": 0.08, "spread": "0.03 eV"}, "top_eV": {"r²SCAN+rVV10": -0.45, "rev-vdW-DF2": -0.34, "optB88-vdW": -0.27, "spread": "0.18 eV (40%)"}, "reaction_energy_eV": {"r²SCAN+rVV10": -1.62, "rev-vdW-DF2": -1.41, "optB88-vdW": -1.33, "spread": "0.29 eV (18%)"}, "vibrations": "calculated"}, "log10_rate_of_the_fastest_reaction_per_site_per_second": {"r²SCAN+rVV10": [6.3, 6.2, 6.2], "rev-vdW-DF2": [6.3, 6.2, 6.1], "optB88-vdW": [6.2, 6.2, 6.1], "spread": [0.1, 0.0, 0.1]}}}, "co_reactant_on_what_the_precursor_leaves_at_250_C": {"HfO₂": {"the_fragment": "It's the product of O–H* + Mo(NMe₂)₄ → O–Mo(NMe₂)₃* + HNMe₂. The fragment is taken as given. By r²SCAN+rVV10 at 250 °C and 10 Pa it forms at 10^4.1 s⁻¹ for each site. That first reaction has doubts of its own. An atom that is called the face's may be the fragment's.", "cell": "1.19 nm², 132 atoms before the gas, 1×1 k-points and 540 eV", "doubts": ["Some of these results are doubtful; see the notes after them."], "whole_molecule": {"held_by": "no bond or hydrogen bond, going by distances", "shortest_distances_Å": {"its H to the face's Mo": 3.14}, "bader_charge_of_the_bound_molecule_e": -0.01, "binding_energy_eV": {"r²SCAN+rVV10": -0.12, "rev-vdW-DF2": -0.09, "optB88-vdW": -0.12, "HSE06-D3(BJ)": -0.13, "ωB97M-V": -0.13, "spread": "0.04 eV (33%)"}, "vibrations": "calculated", "desorption": {"log10_rate_constant_per_second": {"r²SCAN+rVV10": ["at once", "at once", "at once"], "rev-vdW-DF2": ["at once", "at once", "at once"], "optB88-vdW": ["at once", "at once", "at once"], "HSE06-D3(BJ)": ["at once", "at once", "at once"], "ωB97M-V": ["at once", "at once", "at once"]}}}, "fastest_reaction_by_r²SCAN+rVV10_at_250_C": {"equation": "Mo(NMe₂)₃* + H₂ → MoH(NMe₂)₂* + HNMe₂", "sort": "transfer of its hydrogen to the fragment's NMe₂", "lengths_at_its_top_Å": {"H–H, parting": 1.01, "H–N, forming": 1.39, "Mo–H, forming": 1.96}, "barrier_eV": {"r²SCAN+rVV10": 0.7, "rev-vdW-DF2": 0.74, "optB88-vdW": 0.8, "HSE06-D3(BJ)": 0.83, "ωB97M-V": 0.82, "spread": "0.13 eV (19%)"}, "top_eV": {"r²SCAN+rVV10": 0.58, "rev-vdW-DF2": 0.65, "optB88-vdW": 0.68, "HSE06-D3(BJ)": 0.7, "ωB97M-V": 0.69, "spread": "0.12 eV (21%)"}, "reaction_energy_with_the_by_product_in_the_gas_eV": {"r²SCAN+rVV10": 0.56, "rev-vdW-DF2": 0.55, "optB88-vdW": 0.67, "HSE06-D3(BJ)": 0.49, "ωB97M-V": 0.48, "spread": "0.19 eV (34%)"}, "desorption_barrier_of_the_by_product_eV": {"r²SCAN+rVV10": 0.78, "rev-vdW-DF2": 0.62, "optB88-vdW": 0.77, "HSE06-D3(BJ)": 0.69, "ωB97M-V": 0.87, "spread": "0.25 eV (32%)"}, "vibrations": "calculated", "log10_prefactor_per_second_at_250_C": 11.3}, "log10_rate_of_the_fastest_reaction_per_site_per_second": {"r²SCAN+rVV10": [-3.8, -2.4, -1.4], "rev-vdW-DF2": [-4.6, -3.0, -1.9], "optB88-vdW": [-4.9, -3.3, -2.2], "HSE06-D3(BJ)": [-5.2, -3.5, -2.3], "ωB97M-V": [-5.1, -3.4, -2.2], "spread": [1.4, 1.1, 0.9]}, "notes_on_the_results": {"doubts": ["D3's coefficients for Mo switch near these structures, by a step of about 0.11 eV for each such atom, so HSE06-D3(BJ)'s values are less sure."]}}}, "comparison": {"about": "These are calculated steps on ideal slabs, and no forecast of whether or where a film grows, even where the methods agree. A rule that we built on such steps called 22 of 50 published cases of selective deposition rightly (44%), where always saying “no selectivity” gets 25. What follows comes from the same states as the rates above. The precursor's uptake is how often an empty site gains it for at least a second. Where the bound molecule stays that long, every collision is assumed to count, less any that a calculated saddle before that state turns back. Otherwise it's the collisions times the chance of its likeliest reaction that leaves its central atom there. It has a range where a product can fall back or carry that atom off, or where the whole molecule, if it ignored its neighbours, would fill most sites but leaves within a second, as the further step that uses that state up takes a second or no time. Where r²SCAN+rVV10 has a by-product leave within that second, its calculated exit is the further step, and gives no range.", "log10_of_the_precursor's_uptake_on_Mo(110)_over_that_on_HfO₂": {"r²SCAN+rVV10": [0.0, 0.0, 0.2], "rev-vdW-DF2": [1.0, 2.8, 3.9], "optB88-vdW": [0.0, 0.1, 1.0], "spread": [1.0, 2.8, 3.7]}, "at_250_C": "By r²SCAN+rVV10, on Mo(110) the precursor binds by 4.3 eV and stays, and is assumed to be taken up at every collision, which is an upper limit, as any barrier on its way in is left out. On Mo(110) its bound state already has a bond far longer than in the gas, and so is partly reacted. On HfO₂ the precursor is taken up by reacting (O–H* + Mo(NMe₂)₄ → O–Mo(NMe₂)₃* + HNMe₂), at about 10^4 s⁻¹. Its calculated uptake is within tenfold on the two by r²SCAN+rVV10 and optB88-vdW, but at least tenfold faster on Mo(110) by rev-vdW-DF2. It's over 1 s⁻¹ on both by all 3 methods."}, "run_times": {"about": "Measured hours of all the calculations that this pair draws on, most of which other records share. A card is a GPU.", "programs": ["dft", "dft", "PET-MAD-S 1.6.0", "dft-python", "simple-dftd3 1.7"], "r²SCAN+rVV10": {"core_hours": 824.68}, "rev-vdW-DF2": {"core_hours": 53.51}, "optB88-vdW": {"core_hours": 55.94}, "HSE06-D3(BJ)": {"core_hours": 184.48, "card_hours": 0.01}, "ωB97M-V": {"core_hours": 568.43, "card_hours": 0.02}, "searches, and other runs": {"core_hours": 234.39, "card_hours": 0.11}}}